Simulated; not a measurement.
{"formula": "C4H7NO2S", "space_group": "P2_12_12_1", "property": "band gap", "method": {"name": "HSE06, without phonons or spin–orbit coupling, but for the values that name the coupling", "program": "dft", "known_error": "In our tests on crystals of molecules or rare-gas atoms, HSE06's gap was 2 to 4.6 eV narrower than our G₀W₀'s and 3.8 narrower than one measured band gap, though 0.3 above one edge of absorption."}, "notes": ["HSE06's band edges were sought on its k-mesh, at points where the ground state's bands lie at or near their edges, and where its own levels pointed to a narrower gap. So a place that symmetry doesn't fix is usually taken from those bands, and is only rough.", "Coordinates of k are in the reciprocal axes of the conventional cell."], "values": {"band_gap_eV": 5.85, "gap_type": "indirect", "valence_top_at": "zone-boundary point k = (0.5, 0.5, 0)", "conduction_bottom_at": "Γ", "least_direct_gap_eV": 5.93, "least_direct_gap_at": "near k = (0.4, 0.33, 0)", "band_gap_with_spin_orbit_eV": 5.85}, "structure": {"cell": {"a": 5.618, "b": 9.655, "c": 9.793}, "sites": [["C", "4a", 0.0852, -0.0048, 0.3183], ["C", "4a", 0.0894, 0.5541, 0.416], ["C", "4a", 0.1319, 0.0102, 0.166], ["C", "4a", 0.1265, 0.8099, 0.7794], ["H", "4a", 0.0262, 0.3605, 0.6727], ["H", "4a", 0.0171, 0.9299, 0.6139], ["H", "4a", 0.0919, 0.4546, 0.1612], ["H", "4a", 0.0901, 0.7011, 0.7606], ["H", "4a", 0.1959, 0.9129, 0.1222], ["H", "4a", 0.2188, 0.9289, 0.3665], ["H", "4a", 0.2335, 0.8116, 0.5762], ["O", "4a", 0.0657, 0.6498, 0.5006], ["O", "4a", 0.2253, 0.5151, 0.8917], ["N", "4a", 0.1774, 0.8829, 0.6481], ["S", "4a", 0.1102, 0.171, 0.3827]], "relaxed_in": "r²SCAN+rVV10", "starting_structure": "a measured one from the Crystallography Open Database"}, "ground_state": {"method": "r²SCAN+rVV10", "program": "dft", "energy_above_hull_meV_per_atom": 159, "band_gap_eV": 4.76, "magnetic_order": "none"}, "notes_on_the_results": {"notes": ["Spin–orbit coupling doesn't change the gap in r²SCAN on this structure, and so is taken not to change HSE06's.", "The remaining notes are on the crystal's structure and ground state.", "Its volume ends 5% smaller than in the measured structure from which it began. The calculation leaves out thermal and zero-point expansion."]}, "run_times": {"this_property": ["HSE06 single point with band energies (60 atoms, 12 k-points, bands at 5 k-points): 47 s on 16 vCPUs (Intel Xeon).", "r²SCAN single point (60 atoms, 16 k-points): 27 s on 4 vCPUs (Intel Xeon).", "r²SCAN single point (60 atoms, 72 k-points): 15 s on 16 vCPUs (AMD EPYC).", "r²SCAN single point with band energies, 2 runs (60 atoms, 16 k-points): 18 s (bands at 31 k-points) and 29 s (bands at 55 k-points) on 16 vCPUs.", "r²SCAN+SOC single point with band energies (60 atoms, 16 k-points, with a search for the band edges over many further k-points): 2.5 min on 16 vCPUs (AMD EPYC).", "Together these used 71 vCPU-minutes.", "Of these, the runs added for a study of the band edges with spin–orbit coupling (methods run: r²SCAN, r²SCAN+SOC) used 58 vCPU-minutes.", "A calculation may also rest on runs that weren't added for it."]}}